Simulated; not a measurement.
{"formula": "Sc3CoIr2", "space_group": "Cmmm", "property": "electric field gradients and quadrupole couplings", "method": {"name": "r²SCAN", "program": "dft", "known_error": "These runs use the DFT code's usual PAW data, as the ground state did."}, "notes": ["The gradients are for atoms at rest. Vzz is the tensor's principal value of largest size. A coupling is the size of eQVzz/h, for the isotope's tabulated quadrupole moment Q (Stone, IAEA, INDC(NDS)-0833, 2021). A site's number counts its element's sites in the structure's order.", "Spin–orbit coupling is left out, which can move the gradients at and beside Ir. In our tests it moved some heavy elements' by next to nothing, and Bi's in Bi₂Se₃ by over half.", "The gradients are those of the magnetic state, whose order, uneven filling of the orbitals or slight distortion can give a site a gradient or an asymmetry that the structure's symmetry forbids. Where it makes a site's atoms differ, the largest is given. An NQR line leaves out the hyperfine field of that order, which would split it.", "The remaining notes are on the crystal's structure and ground state.", "r²SCAN puts the magnetic metals Cr, Fe and Co too low in energy beside many of their compounds, so one that has been made can seem unstable, most of all where that element is among its competing phases.", "r²SCAN can give a metal moments that are too large, or that the real one lacks, and can choose the wrong order."], "caution": "Some of these results are doubtful; see the notes after them.", "structure": {"cell": {"a": 4.506, "b": 13.513, "c": 6.407}, "sites": [["Sc", "4k", 0, 0, 0.247], ["Sc", "8n", 0, 0.3318, 0.2451], ["Co", "4i", 0, 0.1667, 0], ["Ir", "2b", 0.5, 0, 0], ["Ir", "2c", 0.5, 0, 0.5], ["Ir", "4j", 0, 0.1663, 0.5]], "relaxed_in": "r²SCAN", "starting_structure": "a calculated one from the Alexandria database"}, "values": {"sites": {"Sc1": {"Vzz_1e21_V_per_m2": 0.91, "asymmetry": 0.95, "isotope": "45Sc", "quadrupole_coupling_size_MHz": 4.82, "highest_NQR_line_MHz": 0.934}, "Sc2": {"Vzz_1e21_V_per_m2": -0.84, "asymmetry": 0.19, "isotope": "45Sc", "quadrupole_coupling_size_MHz": 4.49, "highest_NQR_line_MHz": 0.958}, "Co": {"Vzz_1e21_V_per_m2": 0.26, "asymmetry": 0.08, "isotope": "59Co", "quadrupole_coupling_size_MHz": 2.65, "highest_NQR_line_MHz": 0.567}, "Ir1": {"Vzz_1e21_V_per_m2": 5.59, "asymmetry": 0.06, "Vzz_axis": "along c", "isotope": "191Ir", "quadrupole_coupling_size_MHz": 110, "highest_NQR_line_MHz": 55.2}, "Ir2": {"Vzz_1e21_V_per_m2": 2.2, "asymmetry": 0.83, "Vzz_axis": "along c", "isotope": "191Ir", "quadrupole_coupling_size_MHz": 43.3, "highest_NQR_line_MHz": 24.0}, "Ir3": {"Vzz_1e21_V_per_m2": -3.37, "asymmetry": 0.28, "Vzz_axis": "along c", "isotope": "191Ir", "quadrupole_coupling_size_MHz": 66.4, "highest_NQR_line_MHz": 33.6}}}, "ground_state": {"method": "r²SCAN", "program": "dft", "energy_above_hull_meV_per_atom": 14, "magnetic_order": "ferrimagnetic"}, "notes_on_the_results": {"notes": ["By Löwdin's projections in the DFT code, Ir1's d orbitals hold 8.14 electrons, and dxy + dx²−y² − (dxz + dyz)/2 − dz² is +0.05, with z along the axis of Vzz; Ir2's d orbitals hold 8.12 electrons, and dxy + dx²−y² − (dxz + dyz)/2 − dz² is +0.01, with z along the axis of Vzz; Ir3's d orbitals hold 8.12 electrons, and dxy + dx²−y² − (dxz + dyz)/2 − dz² is −0.04, with z along the axis of Vzz. These counts move charge from anions to cations, so they compare only between sites with like neighbours, and to about 0.03 electron. A positive imbalance makes Vzz more positive, but uneven p orbitals, which aren't counted, often outweigh it.", "The gradient at Ir1, Ir2 and Ir3 is less sure than the known error says.", "At Sc1, Sc2 and Co, a coarser mesh of k-points may change the gradient by up to a quarter, or by 0.04 × 10²¹ V/m² where it is small.", "Where the asymmetry is near 1, Vzz's sign and axis say little.", "The remaining notes are on the crystal's structure and ground state.", "Another structure of this formula, one built by analogy with a form of Sc₃RhIr₂, in space group P-3m1, lies 12 meV per atom below the crystal."]}, "run_times": {"this_property": ["r²SCAN single point with electric field gradients (12 atoms, 960 k-points, spin-polarised): 71 s on 16 vCPUs (Intel Xeon).", "r²SCAN single point with electric field gradients on a coarser k-mesh as a check (12 atoms, 480 k-points, spin-polarised): 2.0 min on 4 vCPUs (Intel Xeon).", "r²SCAN single point (12 atoms, 480 k-points, spin-polarised): 93 s on 16 vCPUs (Intel Xeon).", "Together these used 52 vCPU-minutes."]}}